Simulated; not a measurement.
{"formula": "ZnGaAsS", "space_group": "R3m", "property": "band gap under pressure", "method": {"name": "r²SCAN, from cells of slightly less and more volume with the shape and atoms relaxed, at 0 K", "program": "dft", "known_error": "In our tests of r²SCAN on nine mostly stiff crystals without moments, the gap's dE/d ln V was on average 1.0 eV from the measured one and its dE/dP 7 meV per GPa, though a soft crystal's error per GPa can be many times that."}, "notes": ["The remaining notes are on the crystal's structure and ground state.", "The gap in r²SCAN is typically 20 to 30% too narrow, by our tests."], "values": {"gap_slope_with_pressure_meV_per_GPa": 66.4, "gap_slope_with_log_volume_eV": -4.9, "least_direct_gap_slope_with_log_volume_eV": -4.9, "hydrostatic_bulk_modulus_GPa": 73.8}, "structure": {"cell": {"a": 3.922, "c": 19.163}, "sites": [["Zn", "3a", 0, 0, 0], ["Ga", "3a", 0, 0, 0.4974], ["As", "3a", 0, 0, 0.8732], ["S", "3a", 0, 0, 0.3748]], "relaxed_in": "r²SCAN", "starting_structure": "a calculated one, made by putting other elements into a structure from the Materials Project or the Crystallography Open Database and relaxing it with the learned potential PET-OMat"}, "ground_state": {"method": "r²SCAN", "program": "dft", "energy_above_hull_meV_per_atom": 40, "band_gap_eV": 1.49, "magnetic_order": "none"}, "notes_on_the_results": {"notes": ["With 2% less and more volume (steps of 0.02 in ln V), and the shape and atoms relaxed, the pressure changes by +1.54 and −1.41 GPa, which is a bulk modulus of 73.8 GPa. Each 1% of volume changes a by 0.34% and c by 0.33%.", "The r²SCAN gap changes by +95 meV when squeezed and by −101 meV when stretched, so dE/d ln V is −4.90 eV and dE/dP is 66.4 meV per GPa.", "The gap stays direct, so the least direct gap has nearly the same slope."]}, "run_times": {"this_property": ["r²SCAN relaxation in a fixed cell, 5 runs (4 atoms, 500 k-points): from 9 s (1 step) to 16 s (4 steps) on 4 vCPUs (AMD EPYC), summing to 62 s.", "r²SCAN single point with band energies, 3 runs (4 atoms, 108 k-points): from 6 s (bands at 35 k-points) to 7 s (bands at 46 k-points) on 4 vCPUs (AMD EPYC), summing to 20 s.", "Together these used 5.5 vCPU-minutes."]}}